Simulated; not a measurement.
{"formula": "CaCdMnF6", "space_group": "P4_2nm", "property": "band gap", "method": {"name": "HSE06, without phonons or spin–orbit coupling", "program": "dft"}, "notes": ["The least direct gap is taken within one spin.", "Excitations within a partly filled d shell can absorb light far below this gap.", "The remaining notes are on the crystal's structure and ground state.", "r²SCAN+U can choose the wrong magnetic order, or give one to a crystal that really has none."], "caution": "The crystal's structure or ground state is in some doubt; see the notes after the results.", "values": {"band_gap_eV": 4.05, "gap_type": "indirect", "valence_top_at": "X", "conduction_bottom_at": "Γ", "least_direct_gap_eV": 4.2, "least_direct_gap_at": "Γ", "sizes_of_the_largest_moments_within_atomic_spheres_μB": {"Mn": 4.28}}, "structure": {"cell": {"a": 5.056, "c": 10.37}, "sites": [["Ca", "2a", 0, 0, 0], ["Cd", "2a", 0, 0, 0.3321], ["Mn", "2a", 0, 0, 0.6662], ["F", "4c", 0.188, 0.188, 0.506], ["F", "4c", 0.1906, 0.1906, 0.8254], ["F", "4c", 0.204, 0.204, 0.167]], "relaxed_in": "r²SCAN+U (U = 1.7 eV on Mn)", "starting_structure": "a calculated one from the Alexandria database"}, "ground_state": {"method": "r²SCAN+U", "program": "dft", "energy_above_hull_meV_per_atom": 47, "band_gap_eV": 2.88, "magnetic_order": "ferromagnetic", "kind_of_order_is_decided_in_this_method": false}, "notes_on_the_results": {"notes": ["Both edges belong to the majority spin.", "The remaining notes are on the crystal's structure and ground state.", "The magnetic order is undecided, since the lowest states are too close to rank with confidence.", "The gap depends on the order: in r²SCAN+U and on the same k-points, another state, with opposed spins and no net moment, has a gap that is 0.20 eV wider."], "on_the_method": {"known_error": "We have no test on such salts of divalent manganese, and in our tests on ten ionic halides without moments, to which it gave 4 to 6 eV, HSE06 was 1.1 to 2.6 eV narrower than the measured band gap."}}, "run_times": {"this_property": ["HSE06 single point with band energies (18 atoms, 32 k-points, bands at 1 k-point, spin-polarised): 69 s on 16 vCPUs (Intel Xeon)."]}}